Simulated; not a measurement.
{"formula": "Zr6Ir5Cu", "space_group": "Immm", "property": "electric field gradients and quadrupole couplings", "method": {"name": "r²SCAN", "program": "dft", "known_error": "These runs use's own PAW data, which differ from the ground state's."}, "notes": ["The gradients are for atoms at rest. Vzz is the tensor's principal value of largest size. A coupling is the size of eQVzz/h, for the isotope's tabulated quadrupole moment Q (Stone, IAEA, INDC(NDS)-0833, 2021). A site's number counts its element's sites in the structure's order.", "Spin–orbit coupling is left out, which can move the gradients at and beside Ir. In our tests it moved some heavy elements' by next to nothing, and Bi's in Bi₂Se₃ by over half."], "caution": "Some of these results are doubtful; see the notes after them.", "structure": {"cell": {"a": 4.538, "b": 6.864, "c": 13.643}, "sites": [["Zr", "4g", 0, 0.2543, 0], ["Zr", "8l", 0, 0.2477, 0.3338], ["Ir", "2b", 0, 0.5, 0.5], ["Ir", "4i", 0, 0, 0.1643], ["Ir", "4j", 0.5, 0, 0.3295], ["Cu", "2c", 0.5, 0.5, 0]], "relaxed_in": "r²SCAN", "starting_structure": "a guess, made by putting other elements into a known structure and scaling its cell"}, "values": {"sites": {"Zr1": {"Vzz_1e21_V_per_m2": 2.21, "asymmetry": 0.53, "isotope": "91Zr", "quadrupole_coupling_size_MHz": 9.41, "highest_NQR_line_MHz": 2.69}, "Zr2": {"Vzz_1e21_V_per_m2": 2.69, "asymmetry": 0.69, "isotope": "91Zr", "quadrupole_coupling_size_MHz": 11.4, "highest_NQR_line_MHz": 3.19}, "Ir1": {"Vzz_1e21_V_per_m2": -11.7, "asymmetry": 0.02, "Vzz_axis": "along b", "isotope": "191Ir", "quadrupole_coupling_size_MHz": 231, "highest_NQR_line_MHz": 116}, "Ir2": {"Vzz_1e21_V_per_m2": 3.16, "asymmetry": 0.09, "Vzz_axis": "along b", "isotope": "191Ir", "quadrupole_coupling_size_MHz": 62.4, "highest_NQR_line_MHz": 31.2}, "Ir3": {"Vzz_1e21_V_per_m2": 6.96, "asymmetry": 0.12, "Vzz_axis": "along b", "isotope": "191Ir", "quadrupole_coupling_size_MHz": 137, "highest_NQR_line_MHz": 68.8}, "Cu": {"Vzz_1e21_V_per_m2": 0.7, "asymmetry": 0.05, "isotope": "63Cu", "quadrupole_coupling_size_MHz": 3.72, "highest_NQR_line_MHz": 1.86}}}, "ground_state": {"method": "r²SCAN", "program": "dft", "energy_above_hull_meV_per_atom": 96, "magnetic_order": "none"}, "notes_on_the_results": {"notes": ["At Ir2, a coarser mesh of k-points changes the gradient by 16%.", "At Ir3, a coarser mesh of k-points changes the gradient by 6%.", "By Löwdin's projections in the DFT code, Ir1's d orbitals hold 7.98 electrons, and dxy + dx²−y² − (dxz + dyz)/2 − dz² is −0.02, with z along the axis of Vzz; Ir2's d orbitals hold 8.03 electrons, and dxy + dx²−y² − (dxz + dyz)/2 − dz² is −0.08, with z along the axis of Vzz; Ir3's d orbitals hold 8.02 electrons, and dxy + dx²−y² − (dxz + dyz)/2 − dz² is −0.06, with z along the axis of Vzz. These counts move charge from anions to cations, so they compare only between sites with like neighbours, and to about 0.03 electron. A positive imbalance makes Vzz more positive, but uneven p orbitals, which aren't counted, often outweigh it.", "The gradient at Ir1, Ir2 and Ir3 is less sure than the known error says.", "At Zr1, Zr2 and Cu, a coarser mesh of k-points may change the gradient by up to a quarter, or by 0.04 × 10²¹ V/m² where it is small."]}, "run_times": {"this_property": ["r²SCAN single point with electric field gradients (12 atoms, 960 k-points): 3.0 min on 4 vCPUs (Intel Xeon).", "r²SCAN single point with electric field gradients on a coarser k-mesh as a check (12 atoms, 432 k-points): 32 s on 4 vCPUs (Intel Xeon).", "r²SCAN single point (12 atoms, 432 k-points): 10 s on 16 vCPUs (AMD EPYC).", "Together these used 17 vCPU-minutes."]}}